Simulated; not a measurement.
{"formula": "Ca5Cu2N4", "space_group": "P4/ncc", "property": "relaxed structure and formation energy", "method": {"name": "r²SCAN", "program": "dft", "known_error": "On compounds other than oxides and halides in our tests, it missed measured formation enthalpies by 0.06 eV per atom and volumes by 1.6% on average. Its competing phases and elements may have used any of our builds. Put on one zero, their energies agreed within 0.13 meV per atom in nine of ten, but about one magnetic run in fifty ended in another state."}, "notes": ["A learned potential took the relaxation's first steps, and DFT finished it. No distortion of lower symmetry was looked for, except any that an order of spins or orbitals brings, so the crystal may be unstable against one.", "The hull is built from a list of measured and predicted phases of these elements, in the same method. Most of those were relaxed by a learned potential and then loosely by DFT, which in a few left the potential's cell as it was.", "In our tests the cohesive energies of 22 transition metals missed by 0.4 eV per atom on average, and a compound carries its elements' errors in proportion.", "A label such as Ca1 counts that element's sites, in the structure's order.", "The formation energy is relative to fcc Ca, fcc Cu and N₂ molecules.", "Our list of phases has no other structure of this formula, so none was compared.", "The relaxed crystal is itself among the listed phases, one from the Materials Project."], "caution": "Some of these results are doubtful; see the notes after them.", "values": {"formation_energy_eV_per_atom": -0.798, "energy_above_hull_meV_per_atom": 0, "cohesive_energy_eV_per_atom": 4.19, "band_gap_eV": 0.54, "gap_is_direct": true, "least_direct_gap_eV": 0.54, "density_g_per_cm3": 3.26, "volume_Å3_per_atom": 17.78, "magnetic_order": "none", "dimensions_of_bonding": 3, "is_polar": false, "nearest_neighbours_Å": {"Cu–N": 1.85, "Ca–N": 2.37}, "neighbours": {"Ca1": "4 N at 2.60 Å [CaN₄ square]", "Ca2": "4 N at 2.37 to 2.56 Å [CaN₄, with angles of 93 to 163°]", "Cu": "2 N at 1.85 Å (179° apart)", "N": "1 Cu at 1.85 Å and 5 Ca at 2.37 to 2.60 Å"}, "shortest_distances_of_other_pairs_Å": {"Ca–Cu": 2.95, "Ca–Ca": 3.22, "Cu–Cu": 3.55}, "lowest_mixture_of_other_formulas": [{"formula": "CaCuN", "space_group": "P4_2/mmc", "share_of_atoms": 0.545, "formation_energy_eV_per_atom": -0.658, "structure_is_from": "Alexandria"}, {"formula": "Ca3N2", "space_group": "Ia-3", "share_of_atoms": 0.455, "formation_energy_eV_per_atom": -0.953, "structure_is_from": "the Materials Project"}], "energy_above_that_mixture_meV_per_atom": -6}, "structure": {"origin_choice": 2, "cell": {"a": 7.968, "c": 12.321}, "sites": [["Ca", "4c", 0.25, 0.25, 0.1386], ["Ca", "16g", 0.078, 0.6331, 0.0899], ["Cu", "8f", 0.0924, 0.9076, 0.25], ["N", "16g", 0.052, 0.6365, 0.895]], "relaxed_in": "r²SCAN", "before_relaxation": {"source": "a calculated one from the Materials Project", "space_group": "P4/ncc", "origin_choice": 2, "cell": {"a": 7.986, "c": 12.352}, "sites": [["Ca", "4c", 0.25, 0.25, 0.1385], ["Ca", "16g", 0.0777, 0.6334, 0.0901], ["Cu", "8f", 0.0924, 0.9076, 0.25], ["N", "16g", 0.052, 0.6367, 0.8949]]}}, "notes_on_the_results": {"notes": ["With a gap as narrow as this crystal's, r²SCAN can put the wrong valley lowest, as it does in Ge.", "Through its 4 N, Ca1 shares edges with 4 Ca, and corners with 8 Ca (Ca–N–Ca 104 to 169°). Through its 4 N, Ca2 shares edges with 5 Ca, and corners with 6 Ca (Ca–N–Ca 104 to 169°). That count leaves out Cu.", "No moments survive from a start with parallel spins.", "The band gap is direct, at Γ.", "At its size, the gap in r²SCAN is typically 20 to 40% too narrow, by our tests, and can be under half the real one."]}, "run_times": {"relaxation_and_ground_state": ["The learned potential PET-MAD, first guess at the structure, which DFT may not use (44 atoms): 19 s on 4 vCPUs (Intel Xeon).", "r²SCAN single point, 2 runs (44 atoms): 65 s (18 k-points, spin-polarised) and 71 s (64 k-points) on 4 vCPUs (Intel Xeon).", "r²SCAN single point (44 atoms, 75 k-points): 15 s on 16 vCPUs (AMD EPYC).", "r²SCAN relaxation (44 atoms, 36 k-points, 4 steps): 4 s on one H100 GPU.", "r²SCAN single point with band energies, 2 runs (44 atoms, 36 k-points): 58 s (bands at 13 k-points) and 1.7 min (bands at 42 k-points) on 4 vCPUs (Intel Xeon 6975P-C).", "Together these used 25 vCPU-minutes and 4 s of an H100."]}}